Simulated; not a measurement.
{"formula": "C22H18O6", "space_group": "C2", "property": "band gap under pressure", "method": {"name": "r²SCAN+rVV10, from cells of slightly less and more volume with the shape and atoms relaxed, at 0 K", "program": "dft", "known_error": "In our tests of r²SCAN on nine mostly stiff crystals without moments, the gap's dE/d ln V was on average 1.0 eV from the measured one and its dE/dP 7 meV per GPa, though a soft crystal's error per GPa can be many times that."}, "notes": ["Its molecules, chains or layers are only weakly bound to one another, so the modulus, and any slope per GPa, is rough.", "The remaining notes are on the crystal's structure and ground state.", "In a crystal of molecules, the gap in r²SCAN+rVV10 was typically 35 to 45% narrower than by G₀W₀ in our tests."], "caution": "Some of these results are doubtful; see the notes after them.", "values": {"gap_slope_with_pressure_meV_per_GPa": -46.2, "gap_slope_with_log_volume_eV": 0.69, "least_direct_gap_slope_with_log_volume_eV": 0.67, "hydrostatic_bulk_modulus_GPa": 14.9}, "structure": {"cell": {"a": 21.832, "b": 3.67, "c": 12.538, "beta": 124.9}, "sites": [["C", "4c", 0.0084, 0, 0.0684], ["C", "4c", 0.024, 0.1999, 0.7799], ["C", "4c", 0.0446, 0.1609, 0.9091], ["C", "4c", 0.0527, 0.1484, 0.3325], ["C", "4c", 0.072, 0.0019, 0.4458], ["C", "4c", 0.078, 0.3197, 0.7615], ["C", "4c", 0.1165, 0.2601, 0.0134], ["C", "4c", 0.149, 0.9741, 0.5604], ["C", "4c", 0.1498, 0.406, 0.8663], ["C", "4c", 0.1689, 0.3816, 0.9926], ["C", "4c", 0.2252, 0.6191, 0.3453], ["H", "4c", 0.0306, 0.8829, 0.457], ["H", "4c", 0.0631, 0.3588, 0.6637], ["H", "4c", 0.0964, 0.2475, 0.3236], ["H", "4c", 0.1315, 0.2338, 0.1114], ["H", "4c", 0.1895, 0.5012, 0.847], ["H", "4c", 0.1932, 0.7599, 0.3741], ["H", "4c", 0.2243, 0.4565, 0.0749], ["H", "4c", 0.2069, 0.337, 0.3207], ["H", "4c", 0.2195, 0.7527, 0.2623], ["O", "4c", 0.064, 0.8292, 0.1514], ["O", "4c", 0.167, 0.8221, 0.6608], ["O", "4c", 0.1986, 0.1338, 0.544]], "relaxed_in": "r²SCAN+rVV10", "starting_structure": "a measured one from the Crystallography Open Database"}, "ground_state": {"method": "r²SCAN+rVV10", "program": "dft", "energy_above_hull_meV_per_atom": 242, "band_gap_eV": 2.3, "magnetic_order": "none"}, "notes_on_the_results": {"notes": ["With 2% less and more volume (steps of 0.02 in ln V), and the shape and atoms relaxed, the pressure changes by +0.32 and −0.27 GPa, which is a bulk modulus of 14.9 GPa. Each 1% of volume changes a by 0.15%, b by 0.55% and c by 0.29%, and the angles too.", "The r²SCAN+rVV10 gap changes by −15 meV when squeezed and by +13 meV when stretched, so dE/d ln V is 0.69 eV and dE/dP is −46.2 meV per GPa.", "The gap stays direct, so the least direct gap has nearly the same slope.", "A slope of under 1 eV in the volume is within the method's error, so even its sign is unsure.", "The remaining notes are on the crystal's structure and ground state.", "Its volume ends 6% smaller than in the measured structure from which it began. The calculation leaves out thermal and zero-point expansion."]}, "run_times": {"this_property": ["r²SCAN+rVV10 relaxation in a fixed cell, 9 runs (46 atoms, 120 k-points): from 51 s (1 step) to 2.3 min (9 steps) on 16 vCPUs (Intel Xeon), summing to 14 min.", "r²SCAN+rVV10 single point with band energies, 3 runs (46 atoms, bands at 30 k-points): from 14 s to 17 s (both of those: 24 k-points) on 16 vCPUs (Intel Xeon), summing to 48 s.", "Together these used 3.8 vCPU-hours."]}}